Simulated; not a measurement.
{"formula": "Sc3Cu2In", "space_group": "P4/mmm", "property": "Bader charges", "method": {"name": "r²SCAN, with Bader's analysis of the density", "program": "our DFT code", "known_error": "In our tests on over 100 crystals, our DFT code's and VASP's mean charges of an element differed by 0.01 e in the median, and by about 0.3 e at most, in perchlorates, where our DFT code's match a calculation with all the electrons."}, "notes": ["Sites are numbered by element in the order of the structure's list, and are given only where an element's atoms differ by 0.05 e or more.", "A Bader charge is not an oxidation state: in a salt it's usually smaller, and in an alloy it also counts how the atoms share the space.", "Our own script averages the atoms' charges, and gives any maximum of the density on a bond between two like atoms of a non-metal or metalloid to those atoms.", "Electrons between the atoms, as in an electride, count as an atom's unless the density has a maximum there."], "structure": {"cell": {"a": 3.278, "c": 10.472}, "sites": [["Sc", "1a", 0, 0, 0], ["Sc", "2g", 0, 0, 0.3031], ["Cu", "2h", 0.5, 0.5, 0.1528], ["In", "1d", 0.5, 0.5, 0.5]], "relaxed_in": "r²SCAN", "starting_structure": "a calculated one from the Alexandria database"}, "values": {"mean_charges_e": {"Sc": 1.45, "Cu": -1.55, "In": -1.25}, "charges_of_unlike_sites_e": {"Sc1": 1.5, "Sc2": 1.43}, "mean_basin_volumes_Å3": {"Sc": 12.1, "Cu": 23.0, "In": 30.1}}, "ground_state": {"method": "r²SCAN", "program": "our DFT code", "energy_above_hull_meV_per_atom": 21, "magnetic_order": "none"}, "run_times": {"this_property": ["Our DFT code, r²SCAN single point with Bader charges (6 atoms, 768 k-points): 17 s on 4 vCPUs (AMD EPYC)."]}}